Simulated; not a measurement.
{"formula": "GdGaGe2O7", "space_group": "P2_1/c", "property": "electric field gradients and quadrupole couplings", "method": {"name": "r²SCAN", "program": "dft", "known_error": "In our tests on 74 crystals, none a known magnet or with a U, 83 quadrupole couplings lay typically 10% from the measured ones, but small ones can be far off, and in four salts with nearly degenerate d orbitals Fe's Mössbauer splittings were mostly 1.6 to 3 times too large."}, "notes": ["The gradients are for atoms at rest. Vzz is the tensor's principal value of largest size. A coupling is the size of eQVzz/h, for the isotope's tabulated quadrupole moment Q (Stone, IAEA, INDC(NDS)-0833, 2021). A site's number counts its element's sites in the structure's order.", "Spin–orbit coupling is left out, which can move the gradients at and beside Gd. In our tests it moved some heavy elements' by next to nothing, and Bi's in Bi₂Se₃ by over half.", "The gradient at Gd is less sure than the known error says: in our tests on three metals, Gd's was 0.4 to 1.6 times the measured one.", "The gradients are those of the magnetic state, whose order, uneven filling of the orbitals or slight distortion can give a site a gradient or an asymmetry that the structure's symmetry forbids. Where it makes a site's atoms differ, the largest is given. An NQR line leaves out the hyperfine field of that order, which would split it.", "The remaining notes are on the crystal's structure and ground state.", "The gap in r²SCAN is typically 20 to 30% too narrow, by our tests.", "r²SCAN can choose the wrong magnetic order, or give one to a crystal that really has none."], "caution": "Some of these results are doubtful; see the notes after them.", "structure": {"cell": {"a": 7.182, "b": 6.57, "c": 12.785, "beta": 117.65}, "sites": [["Gd", "4e", 0.2397, 0.1454, 0.4739], ["Ga", "4e", 0.2112, 0.1004, 0.7309], ["Ge", "4e", 0.2162, 0.6576, 0.4579], ["Ge", "4e", 0.2997, 0.5888, 0.7223], ["O", "4e", 0.011, 0.6616, 0.9231], ["O", "4e", 0.1509, 0.6881, 0.1868], ["O", "4e", 0.2103, 0.0526, 0.8736], ["O", "4e", 0.2172, 0.1109, 0.2805], ["O", "4e", 0.2557, 0.5008, 0.5793], ["O", "4e", 0.4115, 0.6726, 0.9801], ["O", "4e", 0.4286, 0.1225, 0.6903]], "relaxed_in": "r²SCAN", "starting_structure": "a calculated one from the Materials Project"}, "values": {"sites": {"Gd": {"Vzz_1e21_V_per_m2": 6.2, "asymmetry": 0.44, "isotope": "155Gd", "quadrupole_coupling_size_MHz": 190, "highest_NQR_line_MHz": 98.2}, "Ga": {"Vzz_1e21_V_per_m2": 5.03, "asymmetry": 0.93, "Vzz_axis": "at 80° to its shortest bond (to O)", "isotope": "69Ga", "quadrupole_coupling_size_MHz": 20.8, "highest_NQR_line_MHz": 11.8}, "Ge1": {"Vzz_1e21_V_per_m2": -7.36, "asymmetry": 0.89, "isotope": "73Ge", "quadrupole_coupling_size_MHz": 34.9, "highest_NQR_line_MHz": 5.42}, "Ge2": {"Vzz_1e21_V_per_m2": 8.31, "asymmetry": 0.65, "isotope": "73Ge", "quadrupole_coupling_size_MHz": 39.4, "highest_NQR_line_MHz": 6.33}, "O1": {"Vzz_1e21_V_per_m2": 8.82, "asymmetry": 0.56, "isotope": "17O", "quadrupole_coupling_size_MHz": 5.46, "highest_NQR_line_MHz": 1.55}, "O2": {"Vzz_1e21_V_per_m2": 11.0, "asymmetry": 0.51, "isotope": "17O", "quadrupole_coupling_size_MHz": 6.81, "highest_NQR_line_MHz": 1.95}, "O3": {"Vzz_1e21_V_per_m2": 10.2, "asymmetry": 0.4, "isotope": "17O", "quadrupole_coupling_size_MHz": 6.31, "highest_NQR_line_MHz": 1.84}, "O4": {"Vzz_1e21_V_per_m2": 10.1, "asymmetry": 0.71, "isotope": "17O", "quadrupole_coupling_size_MHz": 6.25, "highest_NQR_line_MHz": 1.74}, "O5": {"Vzz_1e21_V_per_m2": 9.57, "asymmetry": 0.75, "isotope": "17O", "quadrupole_coupling_size_MHz": 5.93, "highest_NQR_line_MHz": 1.63}, "O6": {"Vzz_1e21_V_per_m2": 8.22, "asymmetry": 0.13, "isotope": "17O", "quadrupole_coupling_size_MHz": 5.09, "highest_NQR_line_MHz": 1.52}, "O7": {"Vzz_1e21_V_per_m2": 9.92, "asymmetry": 0.83, "isotope": "17O", "quadrupole_coupling_size_MHz": 6.14, "highest_NQR_line_MHz": 1.67}}}, "ground_state": {"method": "r²SCAN", "program": "dft", "energy_above_hull_meV_per_atom": 2, "magnetic_order": "ferromagnetic", "kind_of_order_is_decided_in_this_method": false}, "notes_on_the_results": {"notes": ["By Löwdin's projections, Ga's p orbital along the axis of Vzz holds 0.39 electrons, and the two across it 0.44 each on average. These counts move charge from anions to cations, so they compare only between sites with like neighbours, and to about 0.03 electron. In our tests an imbalance of under 0.2 electron followed the gradient poorly.", "Where the asymmetry is near 1, Vzz's sign and axis say little.", "The remaining notes are on the crystal's structure and ground state.", "The magnetic order is undecided, since the lowest states are too close to rank with confidence."]}, "run_times": {"this_property": ["r²SCAN single point with electric field gradients (44 atoms, 90 k-points, spin-polarised): 2.3 min on 16 vCPUs (AMD EPYC).", "r²SCAN single point (44 atoms, 90 k-points, spin-polarised): 3.1 min on 16 vCPUs (AMD EPYC).", "Together these used 86 vCPU-minutes."]}}